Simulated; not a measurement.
{"formula": "Ba3Pt2Sb4", "space_group": "C2/m", "property": "Mössbauer parameters", "of": {"nucleus": "121Sb"}, "method": {"name": "r²SCAN+rVV10", "program": "dft", "known_error": "In our tests its isomer shifts missed 16 measured ones by 0.5 mm/s on average, and its quadrupole couplings missed 83 measured ones of various elements, three of them Sb's, by 10% in the median."}, "notes": ["The parameters are for atoms at rest. Velocities are for the γ ray of 37.13 keV. The coupling is eQVzz, for the ground level's tabulated quadrupole moment Q of −543 mb (Stone, IAEA, INDC(NDS)-0833, 2021). A site's number counts its element's sites in the structure's order.", "The isomer shift is against InSb, from the density at the nucleus by a straight line that is fitted to the measured shifts of 16 sites. In our tests that line put InSb itself at +0.47 mm/s, and not at zero. How well it ranks similar crystals hasn't been tested.", "Spin–orbit coupling is left out, which can move the gradients at and beside Pt and Sb. In our tests it moved some heavy elements' by next to nothing, and Bi's in Bi₂Se₃ by over half."], "values": {"sites": {"Sb1": {"isomer_shift_mm_per_s": 0.92, "quadrupole_coupling_mm_per_s": -6.78, "Vzz_1e21_V_per_m2": 15.5, "asymmetry": 0.62, "Vzz_axis": "towards a neighbouring Pt"}, "Sb2": {"isomer_shift_mm_per_s": -0.63, "quadrupole_coupling_mm_per_s": 15.97, "Vzz_1e21_V_per_m2": -36.4, "asymmetry": 0.28, "Vzz_axis": "at 77° to its shortest bond (to Pt)"}}, "mean_isomer_shift_mm_per_s": 0.15}, "structure": {"cell": {"a": 12.614, "b": 4.781, "c": 9.571, "beta": 110.67}, "sites": [["Ba", "2a", 0, 0, 0], ["Ba", "4i", 0.3888, 0, 0.3228], ["Pt", "4i", 0.3179, 0, 0.6673], ["Sb", "4i", 0.1303, 0, 0.4066], ["Sb", "4i", 0.282, 0, 0.9241]], "relaxed_in": "r²SCAN+rVV10", "starting_structure": "a calculated one from the Alexandria database"}, "ground_state": {"method": "r²SCAN+rVV10", "program": "dft", "energy_above_hull_meV_per_atom": 61, "magnetic_order": "none"}, "notes_on_the_results": {"notes": ["By Löwdin's projections, Sb1's valence shell holds 1.56 s and 3.54 p electrons, of which the p orbital along the axis of Vzz holds 1.11 electrons, and the two across it 1.22 each on average; Sb2's valence shell holds 1.60 s and 3.44 p electrons, of which the p orbital along the axis of Vzz holds 1.39 electrons, and the two across it 1.03 each on average. These counts move charge from anions to cations, so they compare only between sites with like neighbours, and to about 0.03 electron. In our tests such counts followed large changes of a gradient, but not always those of about 10%. In a few test crystals an s electron was worth about −19 mm/s of shift, and a p electron +1.", "The remaining notes are on the crystal's structure and ground state.", "Another structure of this formula, one from Alexandria in space group C2/m too but with its atoms arranged differently, lies 42 meV per atom below the crystal."]}, "run_times": {"this_property": ["r²SCAN+rVV10 single point with electric field gradients, 2 runs (9 atoms): 40 s (768 k-points) and 50 s (1,600 k-points) on 16 vCPUs (Intel Xeon).", "r²SCAN+rVV10 single point (9 atoms, 392 k-points): 29 s on 16 vCPUs (Intel Xeon).", "Together these used 32 vCPU-minutes."]}}